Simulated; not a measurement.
{"formula": "KCaPuCl6", "space_group": "P-31c", "property": "refractive index and optical absorption", "method": {"name": "r²SCAN+rVV10 by independent particles, moved to HSE06's gap, without excitons, local fields, phonons or spin–orbit coupling", "program": "dft", "known_error": "We have no test on magnets, and in our tests on 54 other crystals with direct gaps over 1.2 eV, it missed the refractive index measured below the gap by 3% on average."}, "notes": ["Spin–orbit coupling, which is left out, splits a partly filled f shell, and may change the gap and this spectrum markedly.", "The onsets share the error of HSE06's gap. We have no test on such magnets, and in our tests on four magnetic dioxides of actinides HSE06 missed the measured gap by 0.3 eV on average.", "The remaining notes are on the crystal's structure and ground state.", "A partly filled 5f shell has several states in r²SCAN, and a calculation can end in one that is up to 0.1 eV per atom above the lowest, with another gap and another ranking of the magnetic orders.", "r²SCAN puts the filled 5f levels of plutonium too high and the empty ones too low, so the real gap may be much wider than r²SCAN's, as it was by 1.5 to 2 eV in our tests of three dioxides.", "With spin–orbit coupling a gap in r²SCAN+rVV10 is usually too narrow, so it needn't be nearer the real one than the gap without.", "r²SCAN+rVV10 can choose the wrong magnetic order, or give one to a crystal that really has none."], "caution": "Some of these results are doubtful; see the notes after them.", "structure": {"cell": {"a": 7.148, "c": 12.701}, "sites": [["K", "2b", 0, 0, 0], ["Ca", "2c", "1/3", "2/3", 0.25], ["Pu", "2d", "2/3", "1/3", 0.25], ["Cl", "12i", 0, 0.3649, 0.632]], "relaxed_in": "r²SCAN+rVV10", "starting_structure": "a calculated one from the Alexandria database"}, "values": {"refractive_index_at_long_wavelengths": 1.6, "electronic_permittivity": 2.57, "refractive_index_at_589_nm": 1.62, "refractive_index_at_589_nm_by_polarisation": {"across c": 1.63, "along c": 1.6}, "birefringence_at_long_wavelengths": 0.028, "birefringence_at_589_nm": 0.03, "abbe_number": 54, "onset_of_direct_absorption_at_1_per_μm_eV": 6.0, "onset_above_band_gap_eV": 2.32, "onset_of_direct_absorption_at_10_per_μm_eV": 6.29, "direct_absorption_at_589_nm_per_μm": 0, "efficiency_of_an_ideal_solar_cell_0.5_μm_thick_by_direct_absorption_percent": 0.0}, "ground_state": {"method": "r²SCAN+rVV10", "program": "dft", "energy_above_hull_meV_per_atom": 48, "magnetic_order": "ferromagnetic", "kind_of_order_is_decided_in_this_method": false}, "notes_on_the_results": {"notes": ["Every transition is moved up by 2.58 eV, which makes the least direct gap 3.71 eV, as in HSE06. The band gap in HSE06 is 3.68 eV, and without phonons nothing is absorbed between the two.", "The transition across r²SCAN+rVV10's least direct gap, at M, is forbidden or nearly so: its Kane energy 2|p|²/m is under 0.01 eV. No transition at that point up to 3.0 eV higher has a mean Kane energy of 1 eV.", "Direct absorption that is under 1 per μm, but can still matter in a thick piece, begins at the least direct gap of 3.71 eV.", "Some polarisation reaches 1 per μm at 4.01 eV, but from 4.03 to 5.99 eV none does, and only at 6.01 eV do they all. In between, the strongest absorption falls back to 0.00 per μm, at 4.25 eV.", "Up to 11 eV, the mean ε₂, smoothed by 0.1 eV, has 5 peaks, of which the lowest in energy and the most prominent are 1.0 at 6.5 eV, 0.82 at 8.3 eV, 2.9 at 9.9 eV and 2.9 at 10.6 eV.", "The shift exceeds the gap that it corrects, so the strength of the absorption near the edge is uncertain. Where that absorption is strong, the index is uncertain too, even at long wavelengths. In a magnet one shift for all transitions is crude, and those within an ion's own shell, which colour many such crystals, are missing. Its magnetic order, with its orbitals, has less symmetry than the given structure, and so adds to any difference between polarisations. Domains, or warmth, would average that part out. With Pu, spin–orbit coupling could lower the edge by anything from almost nothing to about 1.2 eV, and no value from this spectrum is corrected for that. If p, d or f levels of Pu form a band edge, spin–orbit coupling mixes them, which can brighten a weak or forbidden transition, though not one that parity forbids, and can shrink the spread between polarisations. r²SCAN+rVV10 misplaces the f levels of Pu, so the transitions from or to them are unreliable.", "A weaker band lies below the main absorption, and the onset at 1 per μm may be either's.", "The remaining notes are on the crystal's structure and ground state.", "The ground state's moments on plutonium are the spins alone, without the orbital moments that spin–orbit coupling brings. The real moments on plutonium, and their order, may be quite different, or they may vanish.", "The magnetic order is undecided, since the lowest states are too close to rank with confidence. The spins lie 7.1 Å or more apart and hardly couple, so they would be paramagnetic at all but the lowest temperatures.", "A distortion to a lower symmetry strains the crystal by up to 0.4% and shifts atoms by up to 0.02 Å, which is averaged out in the structure that is given."]}, "run_times": {"this_property": ["HSE06 single point with band energies, 2 runs (18 atoms, 18 k-points, bands at 4 k-points, spin-polarised): 4.1 to 5.4 min each on 32 vCPUs (Intel Xeon).", "PBEsol+U single point, 2 runs (18 atoms, 4 k-points, spin-polarised): 20 to 40 s each on 4 vCPUs (Intel Xeon).", "PBEsol+U search for the lowest filling of the orbitals (18 atoms, 4 k-points, spin-polarised, light settings): 2.3 min on 4 vCPUs (Intel Xeon).", "r²SCAN+rVV10 single point with independent-particle optics, 2 runs (18 atoms, 75 k-points, spin-polarised): 2.7 min (1 k-point for the optics, 63 empty bands) and 12 min (132 empty bands, k·p interpolation between the k-points) on 16 vCPUs.", "Together these used 9.3 vCPU-hours."]}}